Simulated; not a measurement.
{"formula": "Cs3Sn2I4Cl3", "space_group": "Imm2", "property": "Bader charges", "method": {"name": "r²SCAN+rVV10, with Bader's analysis of the density", "program": "our DFT code", "known_error": "In our tests on over 100 crystals, our DFT code's and VASP's mean charges of an element differed by 0.01 e in the median, and by about 0.3 e at most, in perchlorates, where our DFT code's match a calculation with all the electrons."}, "notes": ["Sites are numbered by element in the order of the structure's list, and are given only where an element's atoms differ by 0.05 e or more.", "A Bader charge is not an oxidation state: in a salt it's usually smaller, and in an alloy it also counts how the atoms share the space.", "Our own script averages the atoms' charges, and gives any maximum of the density on a bond between two like atoms of a non-metal or metalloid to those atoms.", "The values leave out spin–orbit coupling.", "The remaining notes are on the crystal's structure and ground state.", "With spin–orbit coupling a gap in r²SCAN+rVV10 is usually too narrow, so it needn't be nearer the real one than the gap without."], "caution": "The crystal's structure or ground state is in some doubt; see the notes after the results.", "structure": {"cell": {"a": 5.552, "b": 30.198, "c": 6.16}, "sites": [["Cs", "2a", 0, 0, 0], ["Cs", "4d", 0, 0.1771, 0.122], ["Sn", "4d", 0, 0.4064, 0.1253], ["I", "4d", 0, 0.3027, 0.1228], ["I", "4d", 0, 0.4125, 0.6287], ["Cl", "2b", 0, 0.5, 0.1338], ["Cl", "4d", 0, 0.0948, 0.6373]], "relaxed_in": "r²SCAN+rVV10", "starting_structure": "a calculated one from the Alexandria database"}, "values": {"mean_charges_e": {"Cs": 0.85, "Sn": 1.15, "I": -0.65, "Cl": -0.75}, "charges_of_unlike_sites_e": {"I1": -0.71, "I2": -0.6}, "mean_basin_volumes_Å3": {"Cs": 41.6, "Sn": 22.5, "I": 55.7, "Cl": 34.7}}, "ground_state": {"method": "r²SCAN+rVV10", "program": "our DFT code", "energy_above_hull_meV_per_atom": 35, "magnetic_order": "none"}, "notes_on_the_results": {"notes": ["The basins leave out 4% of the cell, where the density is under 0.001 electrons per bohr³.", "The remaining notes are on the crystal's structure and ground state.", "At its size, the gap in r²SCAN+rVV10 is typically 20 to 40% too narrow, by our tests, and can be under half the real one."]}, "run_times": {"this_property": ["Our DFT code, r²SCAN+rVV10 single point with Bader charges (12 atoms, 80 k-points): 64 s on 4 vCPUs (Intel Xeon)."]}}